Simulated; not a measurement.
{"series": "Core levels after adsorption of ethyl compounds, EtX, on bare Ta(110)", "what_changes": "the head group X", "about": "These values are gathered from the members' own records, and the series may have further members that aren't given here. A pair of members is compared in the methods that have both. The methods disagree on it if two put it in opposite orders, each by more than any stated margin, and it's otherwise too close to tell if one is within that margin. Signs are counted likewise. A percentage is null where the mean size is within the margin. Agreement between methods doesn't show that they're right.", "quantities": [{"quantity": "shift of the named atom's line from the free molecule's, in eV", "methods_and_checks": ["Plane-wave PAW DFT in VASP 6.6.1, as the difference of total energies with and without a core hole, corrected on a surface for the hole's periodic images. Each functional takes the same structure, which r²SCAN+rVV10 in our DFT code relaxed, mostly from a learned potential's proposal. Each element's binding energies are tied to one measured line, so the functionals' agreement on their size shows little, and it's their changes between members that test them. The runs have a frozen core, and on our test molecules r²SCAN's 2p shifts of Al, Si, P and S were on average 6 to 7% larger than all-electron PySCF's, by up to 0.6 eV, and some metals' were off by as large a share or more. A small shift whose initial- and final-state parts nearly cancel can be off by a larger one. A member with unlike atoms of an element gives the sort that its note names. Unless the quantity names an element, that atom can be of another element from one member to the next, as the one that binds comes first. Outside metals each face has its own zero, its vacuum level, so a change of binding energy between faces includes that of their potentials, and spectra wouldn't show it as it stands. Members can differ in their site and coverage, and their own records have the known errors."], "members": [{"member": "EtOH", "note": "1s of O in EtOH, bonded to H and C, and to 2 Ta of the surface; counted from free EtOH's O bonded to H and C", "r²SCAN": -0.13, "RPBE": -0.35, "PBEsol": -0.14}, {"member": "EtSH", "note": "2p3/2 of S in EtSH, bonded to H and C, and to 2 Ta of the surface; counted from free EtSH's S bonded to H and C; its sort is unchecked against measurements", "r²SCAN": -0.5, "RPBE": -0.72, "PBEsol": -0.55}], "agreement": {"margin": 0.1, "all methods": {"on_each_member's_sign": {"agree": 2, "disagree": 0}, "on_each_pair's_order": {"agree": 1, "disagree": 0}}, "RPBE against r²SCAN": {"on_each_member's_sign": {"agree": 2, "disagree": 0}, "on_each_pair's_order": {"agree": 1, "disagree": 0}, "mean_difference": -0.22, "mean_absolute_difference_as_percent_of_the_mean_size": 69.8, "mean_absolute_difference_in_changes_between_members_as_percent_of_their_mean_size": 0.0}, "PBEsol against r²SCAN": {"on_each_member's_sign": {"agree": 2, "disagree": 0}, "on_each_pair's_order": {"agree": 1, "disagree": 0}, "mean_difference": -0.03, "mean_absolute_difference_as_percent_of_the_mean_size": 9.5, "mean_absolute_difference_in_changes_between_members_as_percent_of_their_mean_size": 10.8}}}, {"quantity": "C 1s binding energy from the Fermi level, in eV", "methods_and_checks": ["Plane-wave PAW DFT in VASP 6.6.1, as the difference of total energies with and without a core hole, corrected on a surface for the hole's periodic images. Each functional takes the same structure, which r²SCAN+rVV10 in our DFT code relaxed, mostly from a learned potential's proposal. Each element's binding energies are tied to one measured line, so the functionals' agreement on their size shows little, and it's their changes between members that test them. The runs have a frozen core, and on our test molecules r²SCAN's 2p shifts of Al, Si, P and S were on average 6 to 7% larger than all-electron PySCF's, by up to 0.6 eV, and some metals' were off by as large a share or more. A small shift whose initial- and final-state parts nearly cancel can be off by a larger one. A member with unlike atoms of an element gives the sort that its note names. Unless the quantity names an element, that atom can be of another element from one member to the next, as the one that binds comes first. Outside metals each face has its own zero, its vacuum level, so a change of binding energy between faces includes that of their potentials, and spectra wouldn't show it as it stands. Members can differ in their site and coverage, and their own records have the known errors."], "members": [{"member": "EtOH", "note": "1s of C in EtOH, bonded to 2 H, O and C", "r²SCAN": 286.6, "RPBE": 286.5, "PBEsol": 286.48}, {"member": "EtSH", "note": "1s of C in EtSH, bonded to 2 H, C and S; its sort is unchecked against measurements", "r²SCAN": 284.89, "RPBE": 284.9, "PBEsol": 284.92}], "agreement": {"margin": 0.1, "all methods": {"on_each_member's_sign": {"agree": 2, "disagree": 0}, "on_each_pair's_order": {"agree": 1, "disagree": 0}}, "RPBE against r²SCAN": {"on_each_member's_sign": {"agree": 2, "disagree": 0}, "on_each_pair's_order": {"agree": 1, "disagree": 0}, "mean_difference": -0.045, "mean_absolute_difference_as_percent_of_the_mean_size": 0.0, "mean_absolute_difference_in_changes_between_members_as_percent_of_their_mean_size": 6.4}, "PBEsol against r²SCAN": {"on_each_member's_sign": {"agree": 2, "disagree": 0}, "on_each_pair's_order": {"agree": 1, "disagree": 0}, "mean_difference": -0.045, "mean_absolute_difference_as_percent_of_the_mean_size": 0.0, "mean_absolute_difference_in_changes_between_members_as_percent_of_their_mean_size": 8.8}}}, {"quantity": "shift from the substrate's own line, of a surface atom that the species has changed, in eV", "methods_and_checks": ["Plane-wave PAW DFT in VASP 6.6.1, as the difference of total energies with and without a core hole, corrected on a surface for the hole's periodic images. Each functional takes the same structure, which r²SCAN+rVV10 in our DFT code relaxed, mostly from a learned potential's proposal. Each element's binding energies are tied to one measured line, so the functionals' agreement on their size shows little, and it's their changes between members that test them. The runs have a frozen core, and on our test molecules r²SCAN's 2p shifts of Al, Si, P and S were on average 6 to 7% larger than all-electron PySCF's, by up to 0.6 eV, and some metals' were off by as large a share or more. A small shift whose initial- and final-state parts nearly cancel can be off by a larger one. A member with unlike atoms of an element gives the sort that its note names. Unless the quantity names an element, that atom can be of another element from one member to the next, as the one that binds comes first. Outside metals each face has its own zero, its vacuum level, so a change of binding energy between faces includes that of their potentials, and spectra wouldn't show it as it stands. Members can differ in their site and coverage, and their own records have the known errors."], "members": [{"member": "EtOH", "note": "4f7/2 of surface Ta bonded to 10 Ta, and to O of the species", "r²SCAN": 0.52, "RPBE": 0.49, "PBEsol": 0.51}, {"member": "EtSH", "note": "4f7/2 of surface Ta bonded to 10 Ta, and to S of the species; its sort is unchecked against measurements", "r²SCAN": 0.38, "RPBE": 0.36, "PBEsol": 0.37}], "agreement": {"margin": 0.1, "all methods": {"on_each_member's_sign": {"agree": 2, "disagree": 0}, "on_each_pair's_order": {"agree": 1, "disagree": 0}}, "RPBE against r²SCAN": {"on_each_member's_sign": {"agree": 2, "disagree": 0}, "on_each_pair's_order": {"agree": 1, "disagree": 0}, "mean_difference": -0.025, "mean_absolute_difference_as_percent_of_the_mean_size": 5.6, "mean_absolute_difference_in_changes_between_members_as_percent_of_their_mean_size": 7.1}, "PBEsol against r²SCAN": {"on_each_member's_sign": {"agree": 2, "disagree": 0}, "on_each_pair's_order": {"agree": 1, "disagree": 0}, "mean_difference": -0.01, "mean_absolute_difference_as_percent_of_the_mean_size": 2.2, "mean_absolute_difference_in_changes_between_members_as_percent_of_their_mean_size": 0.0}}}]}